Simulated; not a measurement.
{"formula": "CsUTe2", "space_group": "P6_3/mmc", "property": "band gap", "method": {"name": "HSE06, without phonons or spin–orbit coupling", "program": "dft", "known_error": "We have no test on such magnets, and in our tests on four magnetic dioxides of actinides HSE06 missed the measured gap by 0.3 eV on average."}, "notes": ["Whether the gap is direct is judged in the zone of the magnetic cell, which is twice as large as the crystal's primitive cell and folds its bands.", "Spin–orbit coupling, which is left out, splits the 5f bands of uranium, and may change this gap markedly.", "HSE06 with spin–orbit coupling isn't set up here for magnets.", "The remaining notes are on the crystal's structure and ground state.", "A partly filled 5f shell has several states in r²SCAN, and a calculation can end in one that is up to 0.1 eV per atom above the lowest, with another gap and another ranking of the magnetic orders.", "The ground state's moments on uranium are the spins alone, without the orbital moments that spin–orbit coupling brings. The real moments on uranium, and their order, may be quite different, or they may vanish.", "Spin–orbit coupling, which is left out, splits the 5f bands of uranium, and may change the band gap markedly.", "r²SCAN+rVV10 can choose the wrong magnetic order, or give one to a crystal that really has none."], "caution": "Some of these results are doubtful; see the notes after them.", "structure": {"cell": {"a": 4.635, "c": 17.758}, "sites": [["Cs", "2c", "1/3", "2/3", 0.25], ["U", "2a", 0, 0, 0], ["Te", "4f", "1/3", "2/3", 0.5986]], "relaxed_in": "r²SCAN+rVV10", "starting_structure": "a calculated one from the Alexandria database"}, "values": {"band_gap_eV": 1.17, "gap_type": "direct", "least_direct_gap_eV": 1.17, "band_gap_with_spin_orbit_eV": null}, "ground_state": {"method": "r²SCAN+rVV10", "program": "dft", "energy_above_hull_meV_per_atom": 0, "band_gap_eV": 0.27, "magnetic_order": "antiferromagnetic"}, "notes_on_the_results": {"notes": ["HSE06's state is the lower of two that were found with the d or f orbitals filled differently, by 162 meV per atom."]}, "run_times": {"this_property": ["HSE06 single point with band energies, 2 runs (16 atoms, 25 k-points, bands at 5 k-points, spin-polarised): 14 to 19 min each on 32 vCPUs.", "PBEsol+U single point, 2 runs (16 atoms, 16 k-points, spin-polarised): 46 s to 1.8 min each on 4 vCPUs (Intel Xeon).", "PBEsol+U search for the lowest filling of the orbitals (16 atoms, 16 k-points, spin-polarised, light settings): 66 s on 4 vCPUs (Intel Xeon).", "Together these used 18 vCPU-hours."]}}